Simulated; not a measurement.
{"formula": "Ru6PdP4", "space_group": "P-6m2", "property": "electric field gradients and quadrupole couplings", "method": {"name": "r²SCAN", "program": "dft", "known_error": "In our tests on 74 crystals, 83 quadrupole couplings of various elements lay typically 10% from the measured ones, and within 25% four times in five, though small ones can be far off."}, "notes": ["The gradients are for atoms at rest. Vzz is the tensor's principal value of largest size. A coupling is the size of eQVzz/h, for the isotope's tabulated quadrupole moment Q (Stone, IAEA, INDC(NDS)-0833, 2021). A site's number counts its element's sites in the structure's order."], "caution": "Some of these results are doubtful; see the notes after them.", "structure": {"cell": {"a": 7, "c": 3.483}, "sites": [["Ru", "3j", 0.5376, 0.4624, 0], ["Ru", "3k", 0.1933, 0.8067, 0.5], ["Pd", "1a", 0, 0, 0], ["P", "1c", "1/3", "2/3", 0], ["P", "3k", 0.8165, 0.1835, 0.5]], "relaxed_in": "r²SCAN", "starting_structure": "a calculated one from the Alexandria database"}, "values": {"sites": {"Ru1": {"Vzz_1e21_V_per_m2": -7.96, "asymmetry": 0.05, "Vzz_axis": "at right angles to c (towards a neighbouring P)", "isotope": "101Ru", "quadrupole_coupling_size_MHz": 88.5, "highest_NQR_line_MHz": 26.5}, "Ru2": {"Vzz_1e21_V_per_m2": -5.51, "asymmetry": 0.89, "Vzz_axis": "at right angles to c", "isotope": "101Ru", "quadrupole_coupling_size_MHz": 61.3, "highest_NQR_line_MHz": 16.5}, "Pd": {"Vzz_1e21_V_per_m2": null}, "P1": {"Vzz_1e21_V_per_m2": 0.05, "asymmetry": 0.0}, "P2": {"Vzz_1e21_V_per_m2": -3.24, "asymmetry": 0.7}}}, "ground_state": {"method": "r²SCAN", "program": "dft", "energy_above_hull_meV_per_atom": 91, "magnetic_order": "none"}, "notes_on_the_results": {"notes": ["In 10²¹ V/m², Vzz comes out as +5.12 (asymmetry 0.00) at Pd. That isn't given as a value, since it's what is left of large parts that cancel, on which our codes have disagreed.", "By Löwdin's projections, Ru1's d orbitals hold 7.39 electrons, and dxy + dx²−y² − (dxz + dyz)/2 − dz² is −0.07, with z along the axis of Vzz; Ru2's d orbitals hold 7.45 electrons, and dxy + dx²−y² − (dxz + dyz)/2 − dz² is +0.11, with z along the axis of Vzz. These counts move charge from anions to cations, so they compare only between sites with like neighbours, and to about 0.03 electron. A positive imbalance makes Vzz more positive, but uneven p orbitals, which aren't counted, often outweigh it.", "At P1 and P2, a coarser mesh of k-points may change the gradient by up to a quarter, or by 0.04 × 10²¹ V/m² where it is small.", "Where the asymmetry is near 1, Vzz's sign and axis say little."]}, "run_times": {"this_property": ["r²SCAN single point with electric field gradients, 2 runs (11 atoms): 45 s (686 k-points) and 74 s (1,458 k-points) on 4 vCPUs (Intel Xeon).", "r²SCAN single point (11 atoms, 686 k-points): 46 s on 4 vCPUs (Intel Xeon).", "Together these used 11 vCPU-minutes."]}}